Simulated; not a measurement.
{"formula": "K2CeMgS4", "space_group": "P2/m", "property": "relaxed structure and formation energy", "method": {"name": "r²SCAN+rVV10", "program": "dft", "known_error": "On compounds with a large volume per atom in our tests, it missed measured formation enthalpies by 0.06 eV per atom and volumes by 1.7% on average. Its competing phases and elements may have used any of our builds. Put on one zero, their energies agreed within 0.13 meV per atom in nine of ten, but about one magnetic run in fifty ended in another state."}, "notes": ["A learned potential took the relaxation's first steps, and DFT finished it. No distortion of lower symmetry was looked for, except any that an order of spins or orbitals brings, so the crystal may be unstable against one.", "The hull is built from a list of measured and predicted phases of these elements, in the same method. Most of those were relaxed by a learned potential and then loosely by DFT, which in a few left the potential's cell as it was.", "A label such as K1 counts that element's sites, in the structure's order.", "The formation energy is relative to bcc K, fcc Ce, hcp Mg and orthorhombic S₈.", "Our list of phases has no other structure of this formula, so none was compared.", "r²SCAN leaves the 4f electron of trivalent Ce at the Fermi level, which can make an insulator a metal. A partly filled 4f shell has several states in r²SCAN, and a calculation can end in one that is up to 0.1 eV per atom above the lowest.", "The gap in r²SCAN+rVV10 is typically 20 to 30% too narrow, by our tests."], "caution": "Some of these results are doubtful; see the notes after them.", "values": {"formation_energy_eV_per_atom": -1.778, "energy_above_hull_meV_per_atom": 32, "cohesive_energy_eV_per_atom": 4.32, "band_gap_eV": 1.35, "gap_is_direct": true, "least_direct_gap_eV": 1.35, "density_g_per_cm3": 3.12, "volume_Å3_per_atom": 24.71, "magnetic_order": "none", "dimensions_of_bonding": 3, "is_polar": false, "nearest_neighbours_Å": {"Ce–S": 2.68, "Mg–S": 2.68, "K–S": 3.14}, "neighbours": {"K1": "6 S (2 at 3.15 and 4 at 3.19 Å) [KS₆ octahedron, angles 78 to 102°]", "K2": "6 S (4 at 3.14 and 2 at 3.16 Å) [KS₆ octahedron, angles 76 to 104°]", "Ce": "6 S (2 at 2.68 and 4 at 2.75 Å) [CeS₆ octahedron, angles 85 to 95°]", "Mg": "6 S (2 at 2.68 and 4 at 2.70 Å) [MgS₆ octahedron, angles 83 to 97°]", "S1": "1 Mg at 2.68 Å, 2 Ce at 2.75 Å and 3 K (2 at 3.14 and 1 at 3.15 Å)", "S2": "1 Ce at 2.68 Å, 2 Mg at 2.70 Å and 3 K (1 at 3.16 and 2 at 3.19 Å)"}, "shortest_distances_of_other_pairs_Å": {"K–K": 3.93, "Ce–Mg": 3.93}, "lowest_mixture_of_other_formulas": [{"formula": "K2CeS3", "space_group": "C2/m", "share_of_atoms": 0.75, "formation_energy_eV_per_atom": -1.848, "structure_is_from": "Alexandria"}, {"formula": "MgS", "space_group": "Fm-3m", "share_of_atoms": 0.25, "formation_energy_eV_per_atom": -1.699, "structure_is_from": "the Materials Project"}], "energy_above_that_mixture_meV_per_atom": 32}, "structure": {"cell": {"a": 6.745, "b": 4.045, "c": 7.61, "beta": 107.85}, "sites": [["K", "1a", 0, 0, 0], ["K", "1e", 0.5, 0.5, 0], ["Ce", "1f", 0, 0.5, 0.5], ["Mg", "1g", 0.5, 0, 0.5], ["S", "2m", 0.2396, 0, 0.7036], ["S", "2n", 0.2703, 0.5, 0.3043]], "relaxed_in": "r²SCAN+rVV10", "before_relaxation": {"source": "a calculated one from the Alexandria database", "space_group": "P2/m", "cell": {"a": 6.807, "b": 4.086, "c": 7.695, "beta": 107.94}, "sites": [["K", "1a", 0, 0, 0], ["K", "1e", 0.5, 0.5, 0], ["Ce", "1f", 0, 0.5, 0.5], ["Mg", "1g", 0.5, 0, 0.5], ["S", "2m", 0.2367, 0, 0.7016], ["S", "2n", 0.2712, 0.5, 0.307]]}}, "notes_on_the_results": {"notes": ["Through its 6 S, Ce shares edges with 2 Ce and 4 Mg. Through its 6 S, Mg shares edges with 4 Ce and 2 Mg. That count leaves out K.", "No moments survive from a start with parallel spins.", "The band gap is direct, at Γ. The conduction bands are as low at the zone-boundary point k = (0.5, 0, −0.5), to within 0.01 eV. Here k is in the reciprocal axes of the conventional cell.", "Its Ce comes out tetravalent, with no moment, which is doubtful in a compound without N, O, F or Cl: in our tests Ce was trivalent in all 30 such compounds that had a gap and a measured structure, though most of their formulas ask for that. So the real crystal, if it exists, may have moments on Ce, and then a narrower gap or none, whatever the method's usual error."]}, "run_times": {"relaxation_and_ground_state": ["The learned potential PET-MAD, first guess at the structure, which DFT may not use (8 atoms): 16 s on 4 vCPUs (AMD EPYC).", "r²SCAN+rVV10 single point, 2 runs (8 atoms): 13 s (50 k-points, spin-polarised) and 21 s (200 k-points) on 4 vCPUs.", "r²SCAN+rVV10 relaxation (8 atoms, 50 k-points, 5 steps): 8 s on 4 vCPUs (AMD EPYC).", "r²SCAN+rVV10 single point with band energies (8 atoms, 50 k-points, bands at 116 k-points): 9 s on 16 vCPUs (Intel Xeon).", "r²SCAN+rVV10 single point with band energies (8 atoms, 50 k-points, bands at 35 k-points): 7 s on 4 vCPUs (AMD EPYC).", "Together these used 6.7 vCPU-minutes."]}}